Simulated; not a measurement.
{"material": "Au₃Cu on AlGaN₂(0001)", "family": "contacts to nitride semiconductors", "design": {"semiconductor": "AlGaN2", "face": "(0001)", "contact": "Au3Cu"}, "name": "Au₃Cu on AlGaN₂(0001)", "semiconductor": "AlGaN2", "semiconductor_face": "(0001)", "contact": "Au3Cu", "contact_structure": "relaxed from COD 1510492", "contact_space_group": "Pm-3m", "spin": "none, so any magnetic order is left out", "terminating_element": null, "segregated_element": null, "method": "Periodic cells of alternating semiconductor and contact, each with two interfaces and its own orientation of the contact, which takes the strain. The learned potential PET-MAD chose each cell's endings and arrangement. Our DFT code then relaxed all but the semiconductor's middle in r²SCAN (PAW, 480 eV). A barrier joins r²SCAN's Fermi level to the bulk's HSE06 band edges through the electrostatic potential in that middle, with spin–orbit coupling in the valence edge. It is the named face's, and the interface energy is the mean of that face's and the opposite one's. The interface energy is against the bulk semiconductor and the strained contact, whose strain energy is the learned potential's, at the chemical potentials given, which are in the middle of any range that is left free, and against the pure element for any added atoms. That with no reservoir has each cell at the potentials that favour it least, of those that the two crystals allow with the difference between the two mixed elements held as given. A relaxation has settled once its forces are under 0.12 eV/Å and the next step promises under 0.03 eV, or once they are under 0.35 eV/Å and two steps have gained under 0.03 eV.", "check_against_measurements": {"summary": "This method failed its comparison with measurements on such contacts. Against published electron barriers of 13 contacts on GaN and AlN, it was 1.16 eV off (root mean square), though studies of n-type and p-type layers differ by more than that among themselves. Within one study, the difference between two contacts was 1.00 eV off, which is worse than the 0.42 eV of predicting none. AlGaN₂, BN, most compounds and interface energies are unchecked. That comparison came before the search was made to favour stoichiometric faces, and a rerun of most of its cases was still worse than predicting none. The calculated gaps of GaN and AlN are 3.15 and 5.61 eV, against a measured 3.43 (Liu et al., MRS Proceedings) and 6.02 (Physical Review B 82, 075208, 2010). So these values are this method's, and aren't known to be a real contact's.", "properties": {}}, "notes": ["across this face the ordered alloy is a stack of pure planes, and each face is tried with only three of its four endings, so which parent compound's layer the contact meets, and a surplus of up to a plane, needn't be a preference", "on this polar face the barrier is rough, as the potential's slope in the semiconductor's middle is followed in a straight line to the face", "every interface is clean and at 0 K; the search lets the outer 3 to 4 Å of each crystal mix, which for a reactive metal can take up most or all of the contact, as that may be only 11 Å thick", "the search is short and can miss the lowest arrangement, and the barriers have no image lowering or band bending", "the k-mesh is shifted to leave out the zone's centre, so states at a band's very edge aren't sampled; a negative barrier means that the Fermi level lies in the band, and its size is rough", "VASP supplied the band edges' small steps from the k-mesh to the true extrema, and the spin–orbit shift", "the two mixed elements' chemical potentials differ as the energies of formation of AlN and GaN do, or as nearly as the contact allows", "in choosing the cells, any more or less N than a stoichiometric face has was priced at whichever end of the semiconductor's range of chemical potentials favours it least", "AlGaN₂ is an ordered crystal, which stands for the alloy with equal parts", "the search could add or remove outer atoms, so the element that meets the contact needn't be the one that usually ends this face"], "electron_barrier_eV": 1.66, "hole_barrier_eV": 2.52, "hse06_band_gap_eV": 4.18, "interface_energy_J_per_m2": 1.3, "interface_energy_with_no_reservoir_J_per_m2": 1.43, "values_are": "means over the cells", "cells_without_a_result": 0, "barrier_standard_error_eV": 0.19, "barrier_standard_error_is": "from the 0.27 eV by which such a contact's cells usually scatter", "chemical_potentials_against_the_elements_eV": {"Al": -2.6, "Ga": -0.65, "N": -0.65, "Au": -0.01, "Cu": -0.05}, "cells": [{"contact_face": "(111)", "contact_strains_percent": [-3.9, -3.9], "area_angstrom2": 25.7, "formula": "Al12Au16Cu7Ga15N27", "electron_barrier_eV": 1.64, "hole_barrier_eV": 2.54, "interface_energy_J_per_m2": 1.26, "rough_electron_barrier_at_the_opposite_face_eV": 3.63, "k_mesh": [6, 6, 1], "largest_force_eV_per_angstrom": 0.082, "relaxation_settled": true, "thickest_mixed_layer_angstrom": 0.0, "contact_atoms": 23, "contact_atoms_over_3.6_angstrom_from_the_semiconductors": 16, "structure_from_the_learned_potential": {"lattice_angstrom": [[0.0, 5.448, 0.0], [-4.718, -2.724, 0.0], [1.684, 2.486, 37.555]], "species": ["Cu", "Au", "Au", "Au", "Au", "Cu", "Cu", "N", "N", "N", "Ga", "Ga", "Ga", "N", "N", "N", "Al", "Al", "Al", "N", "N", "N", "Ga", "Ga", "Ga", "N", "N", "N", "Al", "Al", "Al", "N", "N", "N", "Ga", "Ga", "Ga", "N", "N", "N", "Al", "Al", "Al", "N", "N", "N", "Ga", "Ga", "Ga", "N", "N", "N", "Al", "Al", "Al", "N", "N", "N", "Ga", "Ga", "Ga", "Au", "Au", "Au", "Cu", "Au", "Au", "Au", "Cu", "Cu", "Au", "Au", "Au", "Cu", "Au", "Au", "Au"], "cartesian_positions_angstrom": [[-3.295, 0.255, -14.938], [-0.912, 1.572, -14.629], [-0.93, 4.288, -14.542], [-3.272, 2.919, -14.485], [-3.024, -0.404, -12.53], [-0.266, 0.292, -12.377], [-1.426, 2.76, -12.38], [-0.014, 0.009, -10.501], [-1.562, 2.726, -10.486], [-3.145, -0.013, -10.429], [-3.151, 1.83, -9.916], [-1.555, 4.531, -9.845], [-0.011, 1.808, -9.839], [-3.147, 1.817, -7.905], [-1.569, 4.537, -7.871], [-0.002, 1.814, -7.868], [-3.144, 0.005, -7.332], [-1.579, 2.72, -7.324], [0.005, 5.444, -7.322], [-3.146, 0.002, -5.424], [0.001, -0.001, -5.419], [-1.576, 2.723, -5.42], [-4.718, -0.907, -4.769], [-1.574, 4.54, -4.769], [-3.146, 1.815, -4.764], [-4.718, -0.908, -2.798], [-1.573, 4.54, -2.798], [-3.145, 1.816, -2.798], [-3.145, 0.0, -2.226], [0.0, 0.0, -2.226], [-1.573, 2.724, -2.226], [-3.145, 0.0, -0.334], [0.0, 0.0, -0.334], [-1.573, 2.724, -0.334], [-4.718, -0.908, 0.334], [-1.573, 4.54, 0.334], [-3.145, 1.816, 0.334], [-4.718, -0.908, 2.3], [-1.573, 4.54, 2.3], [-3.145, 1.816, 2.3], [-3.145, 0.0, 2.872], [0.0, 0.0, 2.872], [-1.573, 2.724, 2.872], [-3.147, 0.001, 4.774], [-0.001, 0.001, 4.77], [-1.574, 2.725, 4.774], [-4.719, -0.91, 5.423], [-1.571, 4.543, 5.423], [-3.149, 1.818, 5.423], [-4.718, -0.913, 7.401], [-3.151, 1.82, 7.401], [-1.568, -0.904, 7.401], [-1.572, 2.725, 7.939], [-3.146, 0.001, 7.941], [-4.719, -2.723, 7.967], [-1.574, 2.725, 9.835], [-3.147, 0.001, 9.842], [-0.002, 0.002, 9.908], [-3.13, 1.81, 10.52], [-0.004, 1.837, 10.523], [-1.59, -0.918, 10.522], [-0.008, 2.675, 12.969], [-2.308, -1.323, 12.973], [-2.415, 1.407, 12.972], [-0.005, 0.014, 13.207], [-3.912, -1.359, 15.501], [-3.959, 1.358, 15.505], [-1.582, 0.041, 15.506], [-1.577, 2.74, 15.596], [-3.146, 0.018, 17.973], [-3.148, 2.741, 17.981], [-0.783, 1.379, 17.976], [-0.791, 4.109, 17.991], [-4.71, -2.738, 20.475], [-4.702, -0.019, 20.422], [-2.354, -1.364, 20.466], [-2.356, 1.338, 20.415]]}, "structure_relaxed_in_r2scan": {"lattice_angstrom": [[0.0, 5.448, 0.0], [-4.718, -2.724, 0.0], [1.672, 2.394, 37.488]], "species": ["Cu", "Au", "Au", "Au", "Au", "Cu", "Cu", "N", "N", "N", "Ga", "Ga", "Ga", "N", "N", "N", "Al", "Al", "Al", "N", "N", "N", "Ga", "Ga", "Ga", "N", "N", "N", "Al", "Al", "Al", "N", "N", "N", "Ga", "Ga", "Ga", "N", "N", "N", "Al", "Al", "Al", "N", "N", "N", "Ga", "Ga", "Ga", "N", "N", "N", "Al", "Al", "Al", "N", "N", "N", "Ga", "Ga", "Ga", "Au", "Au", "Au", "Cu", "Au", "Au", "Au", "Cu", "Cu", "Au", "Au", "Au", "Cu", "Au", "Au", "Au"], "cartesian_positions_angstrom": [[-3.292, 0.262, -14.911], [-0.916, 1.586, -14.614], [-0.932, 4.302, -14.545], [-3.275, 2.939, -14.469], [-3.054, -0.496, -12.506], [-0.289, 0.259, -12.371], [-1.369, 2.798, -12.378], [-0.016, 0.005, -10.495], [-1.561, 2.722, -10.486], [-3.147, -0.015, -10.439], [-3.15, 1.825, -9.922], [-1.558, 4.53, -9.84], [-0.011, 1.807, -9.836], [-3.149, 1.814, -7.909], [-1.571, 4.536, -7.869], [-0.004, 1.813, -7.866], [-3.146, 0.003, -7.328], [-1.581, 2.717, -7.323], [0.005, 5.442, -7.322], [-3.146, 0.001, -5.42], [0.002, -0.003, -5.417], [-1.576, 2.722, -5.418], [-4.719, -0.909, -4.774], [-1.574, 4.539, -4.773], [-3.146, 1.814, -4.768], [-4.718, -0.908, -2.798], [-1.573, 4.54, -2.798], [-3.145, 1.816, -2.798], [-3.145, 0.0, -2.226], [0.0, 0.0, -2.226], [-1.573, 2.724, -2.226], [-3.145, 0.0, -0.334], [0.0, 0.0, -0.334], [-1.573, 2.724, -0.334], [-4.718, -0.908, 0.334], [-1.573, 4.54, 0.334], [-3.145, 1.816, 0.334], [-4.718, -0.908, 2.3], [-1.573, 4.54, 2.3], [-3.145, 1.816, 2.3], [-3.145, 0.0, 2.872], [0.0, 0.0, 2.872], [-1.573, 2.724, 2.872], [-3.146, 0.001, 4.776], [-0.0, 0.001, 4.77], [-1.573, 2.725, 4.777], [-4.718, -0.91, 5.427], [-1.57, 4.543, 5.427], [-3.149, 1.819, 5.426], [-4.718, -0.912, 7.397], [-3.152, 1.821, 7.396], [-1.567, -0.902, 7.397], [-1.574, 2.726, 7.95], [-3.146, 0.003, 7.952], [-4.718, -2.721, 7.985], [-1.574, 2.726, 9.839], [-3.146, 0.005, 9.843], [-0.0, 0.005, 9.919], [-3.129, 1.811, 10.559], [-0.003, 1.842, 10.55], [-1.591, -0.916, 10.546], [0.016, 2.705, 12.964], [-2.282, -1.285, 12.971], [-2.404, 1.451, 12.988], [0.016, 0.047, 13.194], [-3.903, -1.346, 15.502], [-3.951, 1.366, 15.526], [-1.575, 0.048, 15.503], [-1.573, 2.745, 15.608], [-3.154, 0.016, 17.952], [-3.16, 2.746, 17.968], [-0.793, 1.384, 17.94], [-0.801, 4.115, 17.983], [-4.724, -2.779, 20.458], [-4.715, -0.064, 20.38], [-2.363, -1.41, 20.438], [-2.369, 1.294, 20.358]]}}, {"contact_face": "(110)", "contact_strains_percent": [4.6, -3.9], "area_angstrom2": 68.5, "formula": "Al32Au44Cu13Ga35N64", "electron_barrier_eV": 1.69, "hole_barrier_eV": 2.49, "interface_energy_J_per_m2": 1.34, "rough_electron_barrier_at_the_opposite_face_eV": 2.59, "k_mesh": [6, 2, 1], "largest_force_eV_per_angstrom": 0.055, "relaxation_settled": true, "thickest_mixed_layer_angstrom": 0.0, "contact_atoms": 57, "contact_atoms_over_3.6_angstrom_from_the_semiconductors": 37, "structure_from_the_learned_potential": {"lattice_angstrom": [[0.0, 5.448, 0.0], [-12.582, 0.0, 0.0], [-5.05, -0.978, 35.198]], "species": ["Au", "Au", "Au", "Au", "Au", "Au", "Cu", "Au", "Cu", "Cu", "Au", "Au", "Au", "Au", "Au", "Au", "Au", "Ga", "Ga", "Ga", "N", "N", "N", "N", "N", "N", "N", "N", "Al", "Al", "Al", "Al", "Al", "Al", "Al", "Al", "N", "N", "N", "N", "N", "N", "N", "N", "Ga", "Ga", "Ga", "Ga", "Ga", "Ga", "Ga", "Ga", "N", "N", "N", "N", "N", "N", "N", "N", "Al", "Al", "Al", "Al", "Al", "Al", "Al", "Al", "N", "N", "N", "N", "N", "N", "N", "N", "Ga", "Ga", "Ga", "Ga", "Ga", "Ga", "Ga", "Ga", "N", "N", "N", "N", "N", "N", "N", "N", "Al", "Al", "Al", "Al", "Al", "Al", "Al", "Al", "N", "N", "N", "N", "N", "N", "N", "N", "Ga", "Ga", "Ga", "Ga", "Ga", "Ga", "Ga", "Ga", "N", "N", "N", "N", "N", "N", "N", "N", "Al", "Al", "Al", "Al", "Al", "Al", "Al", "Al", "N", "N", "N", "N", "N", "N", "N", "N", "Ga", "Ga", "Ga", "Ga", "Ga", "Ga", "Ga", "Ga", "Au", "Au", "Cu", "Au", "Au", "Au", "Au", "Au", "Au", "Au", "Au", "Au", "Cu", "Cu", "Cu", "Au", "Au", "Au", "Au", "Au", "Au", "Au", "Cu", "Cu", "Cu", "Au", "Au", "Au", "Au", "Au", "Au", "Au", "Au", "Au", "Cu", "Cu", "Cu", "Au", "Au", "Au"], "cartesian_positions_angstrom": [[-12.135, 1.77, -13.034], [-12.114, 4.488, -13.093], [-8.111, 1.846, -13.102], [-8.159, 4.592, -12.947], [-3.711, 1.801, -12.886], [-3.686, 4.556, -12.864], [-5.966, 0.457, -11.886], [-5.95, 3.206, -12.114], [-1.574, 0.5, -11.874], [-10.131, 0.469, -11.716], [-1.5, 3.24, -11.602], [-10.162, 3.128, -11.499], [-12.363, 1.476, -10.154], [-7.992, 4.664, -10.122], [-3.289, 1.711, -10.082], [-4.569, 4.503, -10.047], [-6.408, 1.948, -9.857], [-8.994, 1.683, -9.795], [-11.005, 4.74, -9.783], [-1.86, 4.879, -9.745], [-9.406, 1.805, -7.903], [-1.591, 4.564, -7.892], [-11.012, 4.537, -7.893], [-12.564, 1.803, -7.9], [-7.877, 4.539, -7.861], [-3.151, 1.807, -7.855], [-4.707, 4.536, -7.844], [-6.304, 1.812, -7.733], [-1.57, 2.708, -7.385], [-6.292, 5.43, -7.341], [-4.71, 2.725, -7.325], [-11.006, 2.699, -7.358], [-0.011, 0.018, -7.309], [-7.852, 2.746, -7.277], [-3.183, 0.017, -7.277], [-9.411, 5.441, -7.29], [-9.447, 0.004, -5.416], [-11.005, 2.722, -5.457], [-6.293, 5.438, -5.423], [-7.877, 2.731, -5.396], [-3.144, 5.449, -5.401], [-4.712, 2.726, -5.416], [-0.002, -0.006, -5.429], [-1.564, 2.727, -5.464], [-11.013, 4.532, -4.759], [-12.584, 1.82, -4.774], [-7.86, 4.546, -4.75], [-9.442, 1.821, -4.751], [-4.724, 4.537, -4.754], [-6.286, 1.811, -4.769], [-1.575, 4.531, -4.76], [-3.139, 1.826, -4.763], [-11.009, 4.54, -2.798], [-12.582, 1.816, -2.798], [-7.864, 4.54, -2.798], [-9.436, 1.816, -2.798], [-4.718, 4.54, -2.798], [-6.291, 1.816, -2.798], [-1.573, 4.54, -2.798], [-3.145, 1.816, -2.798], [-9.436, 0.0, -2.226], [-11.009, 2.724, -2.226], [-6.291, 5.448, -2.226], [-7.864, 2.724, -2.226], [-3.145, 5.448, -2.226], [-4.718, 2.724, -2.226], [0.0, 0.0, -2.226], [-1.573, 2.724, -2.226], [-9.436, 0.0, -0.334], [-11.009, 2.724, -0.334], [-6.291, 5.448, -0.334], [-7.864, 2.724, -0.334], [-3.145, 5.448, -0.334], [-4.718, 2.724, -0.334], [0.0, 0.0, -0.334], [-1.573, 2.724, -0.334], [-11.009, 4.54, 0.334], [-12.582, 1.816, 0.334], [-7.864, 4.54, 0.334], [-9.436, 1.816, 0.334], [-4.718, 4.54, 0.334], [-6.291, 1.816, 0.334], [-1.573, 4.54, 0.334], [-3.145, 1.816, 0.334], [-11.009, 4.54, 2.3], [-12.582, 1.816, 2.3], [-7.864, 4.54, 2.3], [-9.436, 1.816, 2.3], [-4.718, 4.54, 2.3], [-6.291, 1.816, 2.3], [-1.573, 4.54, 2.3], [-3.145, 1.816, 2.3], [-9.436, 0.0, 2.872], [-11.009, 2.724, 2.872], [-6.291, 5.448, 2.872], [-7.864, 2.724, 2.872], [-3.145, 5.448, 2.872], [-4.718, 2.724, 2.872], [0.0, 0.0, 2.872], [-1.573, 2.724, 2.872], [-9.438, 0.0, 4.771], [-11.012, 2.724, 4.769], [-6.287, 5.449, 4.776], [-7.863, 2.724, 4.773], [-3.149, 5.45, 4.775], [-4.719, 2.727, 4.776], [-0.003, -0.0, 4.771], [-1.578, 2.725, 4.775], [-11.011, 4.54, 5.419], [-12.584, 1.817, 5.419], [-7.862, 4.543, 5.42], [-9.439, 1.818, 5.418], [-4.716, 4.539, 5.435], [-6.289, 1.817, 5.427], [-1.576, 4.543, 5.424], [-3.15, 1.816, 5.431], [-9.441, 1.818, 7.393], [-11.01, 4.538, 7.395], [-7.86, 4.544, 7.395], [-0.002, 1.815, 7.394], [-1.574, 4.545, 7.401], [-6.289, 1.817, 7.406], [-3.151, 1.816, 7.414], [-4.712, 4.536, 7.423], [-9.438, 0.0, 7.937], [-7.867, 2.727, 7.937], [-11.014, 2.723, 7.945], [0.001, 0.0, 7.944], [-1.573, 2.728, 7.942], [-6.289, 0.001, 7.955], [-4.722, 2.72, 7.978], [-3.139, 0.003, 7.971], [-9.443, 0.001, 9.844], [-7.883, 2.728, 9.839], [-1.567, 2.729, 9.84], [-11.027, 2.718, 9.862], [-12.572, 5.448, 9.856], [-6.285, 5.444, 9.869], [-4.733, 2.71, 9.911], [-3.129, 0.006, 9.902], [-11.007, 4.53, 10.518], [-0.01, 1.811, 10.515], [-7.878, 4.541, 10.529], [-6.33, 1.815, 10.542], [-9.449, 1.819, 10.509], [-3.133, 1.832, 10.552], [-4.713, 4.542, 10.54], [-1.543, 4.529, 10.562], [-7.233, 0.508, 12.803], [-2.401, 3.099, 12.771], [-2.378, 0.456, 12.803], [-7.171, 3.206, 12.852], [-9.787, 4.017, 12.852], [0.004, 4.394, 12.915], [-9.83, 1.312, 13.005], [-0.017, 1.648, 13.102], [-4.705, 4.578, 13.102], [-4.734, 1.809, 13.413], [-2.511, 4.746, 15.124], [-10.958, 5.103, 15.127], [-6.74, 2.012, 15.209], [-2.618, 1.99, 15.146], [-10.982, 2.396, 15.138], [-6.76, 4.743, 15.265], [-4.636, 0.671, 16.442], [-4.624, 3.377, 16.334], [-8.826, 0.822, 16.418], [-8.926, 3.53, 16.408], [-0.505, 0.919, 16.281], [-0.402, 3.618, 16.464], [-6.784, 4.888, 17.936], [-10.918, 4.885, 17.892], [-2.546, 4.867, 17.865], [-6.776, 2.165, 17.899], [-10.942, 2.151, 17.852], [-2.545, 2.143, 17.871], [-4.653, 3.554, 19.211], [-4.675, 0.835, 19.308], [-8.842, 3.504, 19.367], [-8.857, 0.793, 19.378], [-0.486, 3.448, 19.362], [-0.447, 0.722, 19.196], [-6.736, 2.165, 20.734], [-10.974, 2.104, 20.512], [-2.587, 2.173, 20.688], [-6.735, 4.874, 20.674], [-10.956, 4.835, 20.69], [-2.574, 4.906, 20.635]]}, "structure_relaxed_in_r2scan": {"lattice_angstrom": [[0.0, 5.448, 0.0], [-12.582, 0.0, 0.0], [-5.023, -0.813, 35.123]], "species": ["Au", "Au", "Au", "Au", "Au", "Au", "Cu", "Au", "Cu", "Cu", "Au", "Au", "Au", "Au", "Au", "Au", "Au", "Ga", "Ga", "Ga", "N", "N", "N", "N", "N", "N", "N", "N", "Al", "Al", "Al", "Al", "Al", "Al", "Al", "Al", "N", "N", "N", "N", "N", "N", "N", "N", "Ga", "Ga", "Ga", "Ga", "Ga", "Ga", "Ga", "Ga", "N", "N", "N", "N", "N", "N", "N", "N", "Al", "Al", "Al", "Al", "Al", "Al", "Al", "Al", "N", "N", "N", "N", "N", "N", "N", "N", "Ga", "Ga", "Ga", "Ga", "Ga", "Ga", "Ga", "Ga", "N", "N", "N", "N", "N", "N", "N", "N", "Al", "Al", "Al", "Al", "Al", "Al", "Al", "Al", "N", "N", "N", "N", "N", "N", "N", "N", "Ga", "Ga", "Ga", "Ga", "Ga", "Ga", "Ga", "Ga", "N", "N", "N", "N", "N", "N", "N", "N", "Al", "Al", "Al", "Al", "Al", "Al", "Al", "Al", "N", "N", "N", "N", "N", "N", "N", "N", "Ga", "Ga", "Ga", "Ga", "Ga", "Ga", "Ga", "Ga", "Au", "Au", "Cu", "Au", "Au", "Au", "Au", "Au", "Au", "Au", "Au", "Au", "Cu", "Cu", "Cu", "Au", "Au", "Au", "Au", "Au", "Au", "Au", "Cu", "Cu", "Cu", "Au", "Au", "Au", "Au", "Au", "Au", "Au", "Au", "Au", "Cu", "Cu", "Cu", "Au", "Au", "Au"], "cartesian_positions_angstrom": [[-12.165, 1.764, -13.026], [-12.148, 4.484, -13.107], [-8.118, 1.983, -13.44], [-8.222, 4.763, -12.803], [-3.755, 1.834, -12.905], [-3.729, 4.58, -12.81], [-5.969, 0.53, -11.973], [-6.041, 3.237, -12.135], [-1.613, 0.507, -11.88], [-10.231, 0.506, -11.666], [-1.54, 3.244, -11.592], [-10.153, 3.129, -11.515], [-12.437, 1.44, -10.128], [-7.935, 4.68, -10.064], [-3.298, 1.671, -10.072], [-4.624, 4.498, -10.055], [-6.376, 1.898, -9.87], [-8.99, 1.69, -9.798], [-11.031, 4.714, -9.772], [-1.807, 4.888, -9.738], [-9.397, 1.804, -7.899], [-1.589, 4.563, -7.878], [-11.006, 4.534, -7.879], [-12.563, 1.806, -7.88], [-7.866, 4.534, -7.842], [-3.151, 1.808, -7.848], [-4.709, 4.533, -7.85], [-6.293, 1.81, -7.742], [-1.57, 2.706, -7.381], [-6.285, 5.429, -7.338], [-4.706, 2.726, -7.329], [-11.001, 2.695, -7.356], [-0.007, 0.021, -7.303], [-7.843, 2.741, -7.281], [-3.186, 0.017, -7.287], [-9.403, 5.438, -7.295], [-9.442, 0.002, -5.411], [-11.001, 2.721, -5.446], [-6.289, 5.438, -5.416], [-7.87, 2.727, -5.391], [-3.144, 5.448, -5.399], [-4.709, 2.725, -5.411], [0.001, -0.007, -5.417], [-1.564, 2.726, -5.453], [-11.009, 4.531, -4.763], [-12.581, 1.82, -4.776], [-7.857, 4.544, -4.756], [-9.438, 1.818, -4.756], [-4.721, 4.535, -4.758], [-6.282, 1.81, -4.772], [-1.575, 4.531, -4.764], [-3.137, 1.823, -4.768], [-11.009, 4.54, -2.798], [-12.582, 1.816, -2.798], [-7.864, 4.54, -2.798], [-9.436, 1.816, -2.798], [-4.718, 4.54, -2.798], [-6.291, 1.816, -2.798], [-1.573, 4.54, -2.798], [-3.145, 1.816, -2.798], [-9.436, 0.0, -2.226], [-11.009, 2.724, -2.226], [-6.291, 5.448, -2.226], [-7.864, 2.724, -2.226], [-3.145, 5.448, -2.226], [-4.718, 2.724, -2.226], [0.0, 0.0, -2.226], [-1.573, 2.724, -2.226], [-9.436, 0.0, -0.334], [-11.009, 2.724, -0.334], [-6.291, 5.448, -0.334], [-7.864, 2.724, -0.334], [-3.145, 5.448, -0.334], [-4.718, 2.724, -0.334], [0.0, 0.0, -0.334], [-1.573, 2.724, -0.334], [-11.009, 4.54, 0.334], [-12.582, 1.816, 0.334], [-7.864, 4.54, 0.334], [-9.436, 1.816, 0.334], [-4.718, 4.54, 0.334], [-6.291, 1.816, 0.334], [-1.573, 4.54, 0.334], [-3.145, 1.816, 0.334], [-11.009, 4.54, 2.3], [-12.582, 1.816, 2.3], [-7.864, 4.54, 2.3], [-9.436, 1.816, 2.3], [-4.718, 4.54, 2.3], [-6.291, 1.816, 2.3], [-1.573, 4.54, 2.3], [-3.145, 1.816, 2.3], [-9.436, 0.0, 2.872], [-11.009, 2.724, 2.872], [-6.291, 5.448, 2.872], [-7.864, 2.724, 2.872], [-3.145, 5.448, 2.872], [-4.718, 2.724, 2.872], [0.0, 0.0, 2.872], [-1.573, 2.724, 2.872], [-9.436, -0.002, 4.769], [-11.009, 2.722, 4.767], [-6.287, 5.447, 4.772], [-7.862, 2.723, 4.771], [-3.147, 5.448, 4.771], [-4.718, 2.725, 4.771], [0.0, -0.002, 4.768], [-1.575, 2.723, 4.772], [-11.009, 4.536, 5.428], [-12.581, 1.814, 5.425], [-7.861, 4.54, 5.427], [-9.438, 1.815, 5.426], [-4.715, 4.538, 5.438], [-6.289, 1.815, 5.431], [-1.574, 4.541, 5.428], [-3.149, 1.814, 5.433], [-9.441, 1.814, 7.391], [-11.008, 4.532, 7.393], [-7.86, 4.541, 7.392], [0.002, 1.81, 7.389], [-1.572, 4.542, 7.393], [-6.289, 1.814, 7.398], [-3.15, 1.813, 7.401], [-4.712, 4.537, 7.411], [-9.437, -0.003, 7.958], [-7.865, 2.723, 7.956], [-11.013, 2.717, 7.971], [0.004, -0.005, 7.963], [-1.572, 2.723, 7.951], [-6.289, -0.001, 7.972], [-4.721, 2.719, 7.985], [-3.137, -0.0, 7.983], [-9.44, -0.002, 9.853], [-7.877, 2.72, 9.845], [-1.563, 2.719, 9.833], [-11.021, 2.709, 9.877], [-12.564, 5.442, 9.863], [-6.28, 5.44, 9.872], [-4.729, 2.715, 9.895], [-3.126, -0.002, 9.897], [-11.002, 4.523, 10.548], [-0.013, 1.806, 10.563], [-7.876, 4.535, 10.564], [-6.315, 1.811, 10.58], [-9.437, 1.814, 10.557], [-3.136, 1.824, 10.569], [-4.708, 4.539, 10.571], [-1.538, 4.521, 10.584], [-7.272, 0.5, 12.802], [-2.401, 3.118, 12.759], [-2.395, 0.441, 12.84], [-7.22, 3.201, 12.852], [-9.795, 4.078, 12.848], [0.001, 4.381, 12.921], [-9.836, 1.374, 13.041], [-0.049, 1.636, 13.107], [-4.716, 4.559, 13.124], [-4.772, 1.795, 13.15], [-2.451, 4.672, 15.155], [-10.984, 5.242, 15.118], [-6.651, 1.958, 15.14], [-2.826, 1.887, 15.014], [-11.094, 2.592, 15.051], [-6.73, 4.691, 15.238], [-4.648, 0.612, 16.439], [-4.598, 3.33, 16.279], [-8.749, 0.823, 16.335], [-8.956, 3.514, 16.262], [-0.58, 1.203, 15.986], [-0.322, 3.859, 16.712], [-6.796, 4.925, 17.895], [-10.684, 4.848, 17.834], [-2.628, 4.838, 17.832], [-6.775, 2.227, 17.809], [-10.92, 2.112, 17.74], [-2.53, 2.119, 17.818], [-4.669, 3.633, 19.132], [-4.715, 0.916, 19.26], [-8.801, 3.478, 19.319], [-8.826, 0.769, 19.289], [-0.534, 3.184, 19.514], [-0.372, 0.459, 18.825], [-6.754, 2.217, 20.693], [-10.884, 1.98, 20.403], [-2.745, 2.28, 20.647], [-6.741, 4.936, 20.634], [-10.981, 4.723, 20.566], [-2.554, 5.014, 20.527]]}}], "notes_on_the_results": {"notes": ["the search could add or remove atoms at the chemical potentials given, as if from a reservoir, and the interface energy includes what that gained; had the two crystals been their only source, with pure elements left over or the alloy's proportions shifted, the same cells would give 1.43 J/m², or less if those elements reacted in turn"]}, "run_times": ["structure search with the learned potential PET-MAD, 2 runs (77 to 188 atoms): 294 to 638 s each on 16 vCPUs (AMD EPYC, Intel Xeon).", "r²SCAN relaxation in our DFT code, 2 runs (77 to 188 atoms): 96 to 740 s each on 16 vCPUs (AMD EPYC).", "r²SCAN single point in our DFT code (77 atoms): 273 s on 16 vCPUs (AMD EPYC).", "r²SCAN single point in our DFT code (188 atoms): 316 s on 16 vCPUs (Intel Xeon)."]}